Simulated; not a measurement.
{"formula": "LaCoAl4", "space_group": "Pmma", "property": "orbital make-up of the electronic states", "method": {"name": "r²SCAN, with Löwdin's projections of the states", "program": "our DFT code", "known_error": "In our tests on 61 crystals, our DFT code and VASP agreed within 0.05 eV on a centre and 1 point on a share nine times in ten, but another choice of orbitals often changes a share by 10 to 60% of itself, and typically moves a centre by 0.1 eV, or by 0.3 for an early metal's d and 0.7 for a metal's p."}, "notes": ["Our DFT code projects the states on free atoms' orbitals, made orthogonal by Löwdin's method, and our own script averages over energy, so counts and shares are approximate.", "A shell's centre is the mean energy of the middle 80% of its filled states, over all its element's atoms, and its marks are the means around their 10% and 90% points. Its count includes its share of the bonds, so a formally empty shell has one too.", "Energies are from the Fermi level, and states are counted down to −12 eV, or −17 for La 5d and Al 3p. A shell may have gaps between its marks, so its centre is a mean and needn't be a level. Weight in a distant band can pull a mark far out, and the centre too.", "Densities of states are of both spins, and are converged to about 5%, except beside narrow peaks and in dips. Those at the Fermi level are averaged over about 0.1 eV, so beside a steep edge they take in its tail.", "The rest of the states lies in shells that aren't named, such as most elements' outer s, or in no orbital, as between the atoms. Most metals' empty p shells aren't projected on, so their neighbours' counts and shares take in part of that weight.", "The d shell of La is wide enough to take in part of the neighbours' states, so its weight in the filled states and at the Fermi level can be too high.", "The f shell of La is empty in the free atom, so its count is mixed in from other states, and its weight in the filled states and at the Fermi level depends much on the projection."], "values": {"filled_shells": {"La 5d": {"electrons_per_atom": 2.4, "centre_eV": -2.68, "lower_mark_eV": -5.8, "upper_mark_eV": -0.8}, "La 4f": {"electrons_per_atom": 0.2, "centre_eV": -1.69, "lower_mark_eV": -4.0, "upper_mark_eV": -0.5}, "Co 3d": {"electrons_per_atom": 8.1, "centre_eV": -2.17, "lower_mark_eV": -3.6, "upper_mark_eV": -1.2}, "Al 3p": {"electrons_per_atom": 2.1, "centre_eV": -3.62, "lower_mark_eV": -7.8, "upper_mark_eV": -1.1}}, "states_at_the_fermi_level_per_eV_per_atom": 0.2, "mean_states_per_eV_per_atom_in_ranges_from_the_fermi_level": {"−1.5 to 0 eV": 0.46, "−0.3 to 0 eV": 0.11, "0 to 0.3 eV": 0.46, "0 to 1.5 eV": 0.6}, "shares_at_the_fermi_level_percent": {"La 5d": 35, "Al 3p": 27, "Co 3d": 25, "La 4f": 3, "the rest": 9}, "states_at_the_fermi_level_per_eV_per_atom_of_its_element": {"La 5d": 0.42, "La 4f": 0.039, "Co 3d": 0.3, "Al 3p": 0.08}}, "structure": {"cell": {"a": 7.667, "b": 4.038, "c": 7.01}, "sites": [["La", "2e", 0.25, 0, 0.3898], ["Co", "2e", 0.25, 0, 0.8208], ["Al", "2a", 0, 0, 0], ["Al", "2f", 0.25, 0.5, 0.0451], ["Al", "4j", 0.0719, 0.5, 0.7144]], "relaxed_in": "r²SCAN", "starting_structure": "a measured one from the Crystallography Open Database"}, "ground_state": {"method": "r²SCAN", "program": "our DFT code", "energy_above_hull_meV_per_atom": 0, "magnetic_order": "none"}, "notes_on_the_results": {"notes": ["Within 1.5 eV of the Fermi level the density of states, per eV and atom and averaged over about 0.1 eV, is highest (0.97) at the lower end of that range. Within 1.5 eV of the Fermi level it is lowest (0.11) at −0.20 eV."]}, "run_times": {"this_property": ["Our DFT code, r²SCAN single point with density of states (12 atoms, 225 k-points, 1,440-point k-mesh for the density of states): 21 s on 16 vCPUs (AMD EPYC)."]}}